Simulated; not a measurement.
{"formula": "Cu6SnWS8", "space_group": "F-43m", "property": "second-order optical susceptibility", "method": {"name": "r²SCAN perturbation theory to third order, for the electrons at low frequency with the ions held", "program": "The DFT code, with our own scripts for the figures over directions", "known_error": "In our tests on CdTe, ZnGeP₂, GaAs and ZnO, whose gaps in r²SCAN are under 1.5 eV, the largest entries were 1.2, 1.2, 1.35 and 3.2 times those measured with infrared light (ZnO's by Zu et al., arXiv:2304.14532), and a smaller entry was far rougher."}, "notes": ["The response has local fields but no excitons, and keeps r²SCAN's own gap, which is about 0.8 eV on its k-mesh, though a mesh can miss the band edges.", "d is half of χ⁽²⁾, in Voigt's notation with x, y and z along a, b and c. Symmetry, and Kleinman's at low frequency, gives the entries that aren't listed, and all change sign in the inverted crystal.", "A powder's d is Kurtz and Perry's root mean square over orientations, which ignores phase matching. The largest d is a size, without its sign.", "Copper's filled 3d levels lie too high in r²SCAN, which often makes the gap far too narrow, so the electrons' response may be several times too large.", "A direction in square brackets is a lattice vector's.", "The values leave out spin–orbit coupling.", "The remaining notes are on the crystal's structure and ground state.", "r²SCAN puts Cu's and Ag's filled d levels too high, so such a compound's gap is typically 0.6 to 1.1 eV too narrow, and can close."], "caution": "The crystal's structure or ground state is in some doubt; see the notes after the results.", "values": {"powder_d_pm_per_V": 11.3, "largest_d_with_pump_and_harmonic_polarised_alike_pm_per_V": 15.4, "light_polarised_for_that_d": "along [111]", "d_pm_per_V": {"d14": 13.4}, "refractive_index": 2.709, "miller_ratio_pm_per_V": 0.044}, "structure": {"cell": {"a": 10.808}, "sites": [["Cu", "24f", 0.2515, 0, 0], ["Sn", "4c", 0.25, 0.25, 0.25], ["W", "4a", 0, 0, 0], ["S", "16e", 0.3803, 0.3803, 0.3803], ["S", "16e", 0.8795, 0.8795, 0.8795]], "relaxed_in": "r²SCAN", "starting_structure": "a calculated one from the Materials Cloud three-dimensional crystals database, as copied in the data set Massive Atomic Diversity"}, "ground_state": {"method": "r²SCAN", "program": "dft", "energy_above_hull_meV_per_atom": 0, "magnetic_order": "none"}, "notes_on_the_results": {"notes": ["Miller's ratio is the powder's d over the cube of the mean linear susceptibility. The run bounds its own numerical error at 0.07 pm/V in an entry of d.", "The remaining notes are on the crystal's structure and ground state.", "Learned potentials relaxed some other structures of this formula and put them higher, and DFT didn't calculate them, so one may still be lower."]}, "run_times": {"this_property": ["r²SCAN DFPT Raman tensors and χ⁽²⁾ with their ground state (16 atoms, 3×3×3 k-mesh, 6×6×6 k-mesh for the density and further k-points of its own for the field's response): 7.6 min on 16 vCPUs (AMD EPYC)."]}}